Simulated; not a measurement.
{"formula": "ZrW2O8", "space_group": "P2_13", "property": "point defect", "of": {"defect": "Zr vacancy"}, "method": {"name": "r²SCAN supercell at one k-point, searched from several starting structures in PBEsol, corrected for its size, and set against HSE06's band edges", "program": "VASP 6.6.1, with our DFT code for the band edges and the permittivity, and pydefect 0.10.1 for the correction"}, "notes": ["The band edges are HSE06's, by our DFT code, 5.2 eV apart. Aligned by the mean electrostatic potential, HSE06's valence-band top lies 0.70 eV below r²SCAN's, and its conduction-band bottom 0.38 eV above r²SCAN's, whose gap is 4.11 eV with the supercell's settings. These values leave out spin–orbit coupling, which narrows the ground state's gap by 0.04 eV. Unless it is said below, a deep level stays put while those edges move, so its depth changes by that edge's shift.", "Only the nearest neighbours are listed, so longer bonds may be left out.", "The remaining notes are on the crystal's structure and ground state.", "In a wide-gap oxide of Ti, V, Nb, Ta, Mo or W, the gap in r²SCAN is typically 0 to 15% below the measured edge of absorption, by our tests."], "caution": "Some of these results are doubtful; see the notes after them.", "values": {"stable_charges": null, "transition_levels": null, "formation_energy_with_fermi_level_at_valence_band_top_eV": null, "formation_energy_with_fermi_level_in_mid_gap_eV": null}, "structure": {"cell": {"a": 9.21}, "sites": [["Zr", "4a", 0.2516, 0.2516, 0.2516], ["W", "4a", 0.5914, 0.5914, 0.5914], ["W", "4a", 0.8497, 0.8497, 0.8497], ["O", "4a", 0.484, 0.484, 0.484], ["O", "4a", 0.7409, 0.7409, 0.7409], ["O", "12b", 0.036, 0.8064, 0.8166], ["O", "12b", 0.0442, 0.3036, 0.188]], "relaxed_in": "r²SCAN", "starting_structure": "a measured one from the Crystallography Open Database"}, "ground_state": {"method": "r²SCAN", "program": "our DFT code", "energy_above_hull_meV_per_atom": 47, "magnetic_order": "none"}, "notes_on_the_results": {"notes": ["Charges from +4 to −4 were calculated, in a supercell of 88 atoms whose images lie 13.0 Å apart. There, at one mean-value k-point, away from Γ, VASP relaxed 51 defect structures with PBEsol, and then, with r²SCAN, the best at each charge that the defect held. A relaxation stops, often at its first step in the second functional, once it is predicted to gain under 4 meV more in the first or 8 meV in the second, and that gain is counted. One that runs out of steps may have up to 50 meV left. The size correction (after Kumagai and Oba) uses a static permittivity of 11.5.", "The defect's levels aren't settled, since at a charge of −3 a run didn't finish or didn't settle, and at a charge of +4 and −2 the whole cell rearranged. Started from the same rearrangement, the perfect supercell gains nothing that matters in PBEsol, so the rearrangement is the defect's own, and reaches too far for this cell.", "The study goes on without counting those runs of the defect, so none of the numbers below is settled. As the Fermi level rises through the gap, the defect's charge goes from +2 to +1, then 0, then −3, then −4. (+2/+1) lies 0.50 eV above the valence-band top and 4.68 eV below the conduction-band bottom. (+1/0) lies 1.99 eV above the valence-band top and 3.20 eV below the conduction-band bottom. (0/−3) lies 2.59 eV above the valence-band top and 2.59 eV below the conduction-band bottom. It takes more than one electron at once (negative U), and there the charge −1 lies 0.69 eV higher and −2 lies 0.41 eV higher. (−3/−4) lies 2.99 eV above the valence-band top and 2.19 eV below the conduction-band bottom: its hole traps itself on a pair of O that were 2.76 Å apart. That comes from the closed shell's own orbital, counted from the band edge, which avoids the self-interaction that spreads such a carrier. This level moves with that edge, so HSE06's shift is no part of its depth.", "At a charge of −4, its 6 nearest O (at first 2.05 to 2.11 Å away) move about 0.15 Å outwards. At a charge of 0, one O atom nearby moves 2.0 Å, into the empty site, and then has 2 O at 1.43 to 1.47 Å, while one other O atom moves 1.4 Å towards the site. At a charge of +1, with one unpaired electron and 93% of the atoms' spin on three O, one O atom nearby moves 2.0 Å, into the empty site, and then has 2 O at 1.35 to 1.38 Å, while 3 other O atoms move 1.1 to 1.6 Å. At a charge of +2, one O atom nearby moves 2.2 Å, into the empty site, and then has 2 O at 1.43 to 1.48 Å, while 3 other O atoms move 1.3 to 1.7 Å, and 5 atoms have between them formed 3 O–O bonds of 1.43 to 1.48 Å. At a charge of −3 the defect has the trapped hole. It is shared by two O, which close from 2.76 to 2.61 Å and hold 61% and 30% of its orbital.", "Formation energy, not settled: 7.59 eV with the Fermi level in mid-gap (5.10 eV at the valence-band top and −2.37 eV at the conduction-band bottom), under the conditions of growth that favour the defect most, with a chemical potential, counted from the element at 0 K, of −9.03 eV for Zr, in equilibrium with O₂ gas at 1000 K and 1 bar and solid ZrO₂ from the Materials Project. Under the conditions that favour it least, it costs 2.38 eV more. Where the energy is below zero, the defect would form until it had moved the Fermi level. These energies put the crystal 47 meV per atom above its competing phases of other formulas, so it is taken as level with them, which narrows the chemical potentials' range or fixes them.", "At a charge of −3 the defect can capture an electron from the conduction-band bottom, which frees 2.19 eV. Its luminescence isn't settled, since its levels aren't, so these numbers are only for information. The atoms then move, by 11.6 amu^½ Å in mass-weighted distance, and give 1.09 eV to phonons, so the emission peaks at 1.10 eV. Of that relaxation, 0.45 eV is the correction for the cell's size, mostly for the ions' polarisation beyond it. The motion and its forces are only those within the cell. By the forces that set off that motion, the phonons' mean energy is 83 meV, and so the Huang–Rhys factor is 13. That makes the band 0.71 eV wide at half its height in the cold, and 0.74 eV at 300 K. The two states' parabolas cross 0.28 eV up, which is the classical barrier to capture without light. Any error in HSE06's gap passes into these energies.", "At a charge of +4, +1, 0, −2 and −3 at least one starting structure didn't settle, or rearranged the whole cell, and is left out. At a charge of −2 or above, the vacancy's holes can bond the anions around it in many ways. So further starting structures brought those anions together, or moved one towards the empty site. The most promising new structures, if any, were also relaxed in r²SCAN, and count where it finds them clearly lower. A still lower one isn't ruled out.", "These further numbers aren't settled. States at a charge of +4 and −2 aren't counted, since the whole cell rearranged. If they are counted, then by r²SCAN's own states, at +4, +3, +2, +1, 0, −1, −2, −3 and −4, without the trapped one, (+4/+1) lies 1.33 eV above the valence-band top, (0/−2) lies 2.37 eV above the valence-band top and (−2/−4) lies 2.17 eV below the conduction-band bottom. The formation energy in mid-gap is then 7.14 eV, under the conditions of growth that favour the defect most.", "The remaining notes are on the crystal's structure and ground state.", "Another structure of this formula, one built by analogy with a form of ZrMo₂O₈, in space group C2/m, lies 5 meV per atom below the crystal."], "on_the_method": {"known_error": "This sort of defect wasn't checked systematically, but donors' levels deeper than 0.1 eV were 0.4 eV from measured ones on average, and anion vacancies' 0.6 eV; formation energies were 0.5 eV off for Schottky and Frenkel pairs, nearly all in halides, and a like calculation of neutral oxygen vacancies was 0.8 eV off."}}, "run_times": {"this_property": ["Our DFT code, HSE06 single point with band energies (44 atoms, 2×2×2 k-mesh, bands at 1 k-point): 3.4 min on 16 vCPUs (AMD EPYC).", "Our DFT code, r²SCAN single point with band energies (44 atoms, 32 k-points, bands at 4 k-points): 14 s on 16 vCPUs (AMD EPYC).", "Our DFT code, r²SCAN DFPT Γ-point phonons, permittivity and Born charges with their ground state (44 atoms, 3×3×3 k-mesh, further k-points of its own for the field's response): 4.0 min on 16 vCPUs (AMD EPYC).", "pydefect, finite-size charge corrections, 55 runs: 2 to 4 s each on 4 vCPUs, summing to 2.1 min.", "Its runs, timed or not, include those on the perfect crystal, and any on an element, but not those behind its hull of competing phases."]}}